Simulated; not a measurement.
{"formula": "CrSb2", "space_group": "Pnnm", "property": "the elastic constants, and the bulk, shear and Young's moduli, in a hybrid", "method": {"name": "small strains in a hybrid, starting from the crystal as relaxed in HSEsol", "program": "dft", "run_in": "HSEsol", "in_general": "The crystal is strained slightly along each independent direction, in the hybrid that relaxed it and its own magnetic order. Each cell's atoms are relaxed on a coarse k-mesh, and r²SCAN's change of stress on a fine one corrects for that, except in a magnetic or correlated insulator, or where a strain nearly closes r²SCAN's gap. The moduli are Hill's means at 0 K. The DFT code relaxes the crystal and each strained cell's atoms, and gives the stresses. Our own scripts combine them and fit the constants.", "caveats": ["Those differ slightly, which adds to the error of any difference between the runs, and can by itself fail a check."]}, "caution": "Some of these results are doubtful; see the notes after them.", "structure": {"cell": {"a": 6.096, "b": 6.909, "c": 3.233}, "sites": [["Cr", "2a", 0, 0, 0], ["Sb", "4g", 0.1721, 0.3641, 0]], "relaxed_in": "HSEsol", "starting_structure": "a measured one from the Crystallography Open Database"}, "values": {"bulk_modulus_in_GPa": 72, "shear_modulus_in_GPa": 47, "Young's_modulus_in_GPa": 116}, "notes_on_the_results": {"notes": ["The DFT code strained the relaxed crystal in HSEsol. Its largest moment is 3.33 μB. Its stresses are corrected for a coarse k-mesh by runs of r²SCAN. r²SCAN has next to no gap there, so that correction is rough. HSE06 is poor for d metals. In a magnetic alloy or element, HSEsol has several states of the d orbitals, and one of lower symmetry may lie below this one. In our tests in HSE06 one did in four of eight such metals, by 0.04 to 0.21 eV per atom.", "Elastic constants in GPa (atoms relaxed under strains of about 2%, x along a and y in the plane of a and b, averaged over magnetic domains): C₁₁ = 129, C₁₂ = 38.5, C₁₃ = 47.3, C₂₂ = 153, C₂₃ = 27.3, C₃₃ = 141, C₄₄ = 28.7, C₅₅ = 48.1, C₆₆ = 64.1.", "A polycrystal, by Hill's mean: bulk modulus 72.1 GPa, shear modulus 46.9 GPa, Young's modulus 116 GPa, Poisson's ratio 0.23.", "With 24 k-points on the coarse mesh in place of 20, the bulk and shear moduli are 72.1 and 45.7 GPa, and single strains' stiffnesses move by up to 13%.", "Held at the hybrid's lattice and not its own, and with its atoms relaxed, r²SCAN gives a bulk modulus of 77.4 GPa and a shear modulus of 49.1 GPa."], "on_the_method": {"caveats": ["The DFT code strained the relaxed crystal in HSEsol. Its largest moment is 3.33 μB. Its stresses are corrected for a coarse k-mesh by runs of r²SCAN.", "With 24 k-points on the coarse mesh in place of 20, the bulk and shear moduli are 72.1 and 45.7 GPa, and single strains' stiffnesses move by up to 13%.", "r²SCAN has next to no gap there, so that correction is rough. HSE06 is poor for d metals. In a magnetic alloy or element, HSEsol has several states of the d orbitals, and one of lower symmetry may lie below this one. In our tests in HSE06 one did in four of eight such metals, by 0.04 to 0.21 eV per atom."]}}, "run_times": {"this_calculation": ["r²SCAN relaxation in a fixed cell for the elastic constants, 9 runs (12 atoms, 567 k-points, spin-polarised): from 2.2 min (4 steps) to 4.9 min (5 steps) on 16 vCPUs (AMD EPYC), summing to 30 min.", "HSEsol relaxation in a fixed cell for the elastic constants, 9 runs (12 atoms, 20 k-points, spin-polarised): from 3.7 min (3 steps) to 10 min (4 steps) on 16 vCPUs, summing to 55 min.", "r²SCAN single point for the elastic constants, 17 runs (12 atoms, spin-polarised): from 6 s (20 k-points) to 12 s (24 k-points) on 4 vCPUs (AMD EPYC), summing to 2.2 min.", "r²SCAN single point for the elastic constants, 9 runs (12 atoms, 567 k-points, spin-polarised): 30 s to 1.9 min each on 16 vCPUs, summing to 10 min.", "HSEsol single point for the elastic constants, 8 runs (12 atoms, 24 k-points, spin-polarised): 1.8 to 5.4 min each on 16 vCPUs, summing to 26 min.", "Together these used 33 vCPU-hours."]}}